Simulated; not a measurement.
{"formula": "ZrTi3In3", "space_group": "P6_3/m", "property": "plasma frequency and Fermi velocity", "method": {"name": "r²SCAN", "program": "The DFT code and BoltzTraP2 26.3.1", "known_error": "In our tests on 28 metals, its plasma frequencies missed the measured ones by 13% in the median and were mostly too high, most of all in the magnets Fe and FeSn, at 1.7 and 2.6 times the measured."}, "notes": ["BoltzTraP2 interpolated the bands from 1534 irreducible k-points. The sums over the Fermi surface are at 300 K, without spin–orbit coupling. The plasma frequency is Drude's, unscreened. All electrons are taken to have one mean free path λ, which isn't calculated. Correlations that make electrons heavier are left out.", "These are the figures of the magnetic order that is given, and can change much with that order.", "The remaining notes are on the crystal's structure and ground state.", "r²SCAN can give a metal moments that are too large, or that the real one lacks, and can choose the wrong order."], "caution": "The crystal's structure or ground state is in some doubt; see the notes after the results.", "values": {"plasma_frequency_eV": 1.71, "rms_fermi_velocity_1e5_m_per_s": 1.87, "resistivity_times_mean_free_path_1e-16_ohm_m2": 34.2, "lowest_plasma_frequency_eV": 1.54, "highest_plasma_frequency_eV": 2.02, "resistivity_times_mean_free_path_along_best_axis_1e-16_ohm_m2": 25.5, "resistivity_times_mean_free_path_along_worst_axis_1e-16_ohm_m2": 41.2, "spin_polarisation_of_current_percent": 0}, "structure": {"cell": {"a": 8.205, "c": 4.801}, "sites": [["Zr", "2c", "1/3", "2/3", 0.25], ["Ti", "6h", 0.0197, 0.2183, 0.25], ["In", "6h", 0.4497, 0.3707, 0.25]], "relaxed_in": "r²SCAN", "starting_structure": "a calculated one from the Alexandria database"}, "ground_state": {"method": "r²SCAN", "program": "dft", "energy_above_hull_meV_per_atom": 93, "magnetic_order": "ferrimagnetic", "kind_of_order_is_decided_in_this_method": false}, "notes_on_the_results": {"notes": ["The plasma frequency is 1.54 eV in the ab plane and 2.02 along c, with a root mean square of 1.71.", "The resistivity times λ is 41.2 × 10⁻¹⁶ Ω m² in the ab plane and 25.5 along c, with a harmonic mean of 34.2.", "The mean plasma frequency is 1.21 eV for the majority spin and 1.21 eV for the minority spin, which add in squares. In these sums the two spins have 0.27 and 0.37 states per eV and atom, with root-mean-square velocities of 2.02 and 1.74 × 10⁵ m/s. With one relaxation time, the current's spin polarisation is 0%.", "The remaining notes are on the crystal's structure and ground state.", "The magnetic order is undecided, since the lowest states are too close to rank with confidence.", "In its magnetic order, a distortion shifts atoms by up to 0.02 Å, which is averaged out in the structure that is given."]}, "run_times": {"this_property": ["r²SCAN single point with band energies, 8 runs (14 atoms, 360 k-points, spin-polarised): from 85 s (bands at 90 k-points) to 4.0 min (bands at 320 k-points) on 16 vCPUs (Intel Xeon), summing to 19 min.", "BoltzTraP2, band interpolation and Boltzmann transport, 4 runs (14 atoms, 17 bands): from 5 s (90 irreducible k-points) to 15 s (1,534 irreducible k-points) on 4 vCPUs (AMD EPYC), summing to 30 s.", "Together these used 5.0 vCPU-hours."]}}